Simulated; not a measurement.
{"conductor": "Al3Sc (L12)", "boundary": "Σ11 (113)[1-10] symmetric tilt boundary", "disorientation_deg": 50.5, "guest": "Cl in place of Al", "series": ["The resistance that guests add to the Σ11 (113)[1-10] symmetric tilt boundary of Al3Sc (L12)", "The resistance that Cl adds to conductors' grain boundaries"], "method": "Landauer transmission at zero bias between two semi-infinite perfect crystals, from plane-wave PAW DFT in our DFT code, in r²SCAN, PBEsol and LAK (the meta-GGA of Lebeda, Aschebrock and Kümmel), all on one structure. The junction's potential comes from a slab of 156 atoms, with about 15 Å or more of each crystal, k-points that span 38 Å or more, a Gaussian smearing of 0.1 eV and no search for lower electronic states. Each crystal's potential comes from a bulk run of its own. The plane waves fade out smoothly around 360 eV in r²SCAN, 390 eV in PBEsol and 570 eV in LAK. The conductance per area, G, is averaged over the electrons' energies at 300 K, with the atoms at rest, and is summed over 727 inequivalent k-points in r²SCAN, which the program refined. With G₁ and G₂ the perfect crystals' ballistic conductances, the specific resistance is 1/G − (1/G₁ + 1/G₂)/2, a formula that takes the arriving electrons' directions to be randomised. 1 fΩ m² is 10⁻¹⁵ Ω m². Those sizes and methods are of the cell with 1.81 guests per nm². The clean boundary has the same cutoffs, in its own repeat.", "structure_found_by": "The clean boundary is flat, ordered and at 0 K. 1,468 trials on interatomic potentials, ranked by the learned potential PET-MAD, proposed its forms, at the crystal's own composition. r²SCAN relaxed the best in a periodic bicrystal, whose boundaries are about 14 Å apart, and this is the lowest that ended soundly, or the simplest that ties with it. It was then set between two perfect crystals at r²SCAN's lattice, which were held at the offset of that bicrystal's grains, and r²SCAN relaxed the 19 Å between them again, in a slab with about 7 Å or more of each. At 0.9 guests per nm², a learned potential proposed the guest's sites, r²SCAN relaxed 7 of them, and the lowest sound one was taken. Each denser cell starts from that site in a smaller repeat, with no new search, so it needn't be the lowest form at its coverage, and whether it would form wasn't calculated. Every cell was relaxed as a bicrystal with guests at one of its two boundaries, whose grains could part and slide, and then between perfect crystals as the clean one was. The guests are an ordered array, and not a random one. The dilute guest had no moment over 0.1 μB, so no cell has spin.", "tests": "On 15 ordered grain boundaries in 11 conductors, 25 Å of each crystal in the slab changed the resistance by at most 0.5%. Relaxing a region about 10 Å thicker around each of those boundaries changed its resistance by at most 2%. As a second code, SIESTA with TBtrans repeated 200 of our smaller ordered boundaries in PBEsol, on the same structures and by the same formula. Of those, 95 had a guest, and 183 were drawn at random. It gave no result on 2 more. Our DFT code's whole resistance differed from SIESTA's by a median 1.3%, and by at most 20%. In seven null tests, in which the guest was the host's own atom in a shaken supercell, the resistance came within 1.5% of the clean boundary's, and our margin for a real change is twice that. Without the refined run, what the guests add in the main method moved by a median 0.2% of the clean boundary's resistance, and by at most 3%, in 51 cells of 19 cases. A null test at copper's coherent twin was then 3.6% off, so without that run the margin is 7% at a boundary that reflects under a tenth.", "lab_check": "We found no usable measurement of what a known amount of an impurity adds to a boundary's resistance. On elemental metals' clean boundaries this method missed its lab check, as in earlier studies, since real polycrystals resisted up to several times as much.", "the_dilute_site": {"about": "In r²SCAN, PBEsol and RPBE, on r²SCAN's structures, scaled to each method's lattice, at a fixed length and at 0 K. A negative energy favours the boundary over the guest's lowest such site in the bulk. In 20 tests, twice the area moved such an energy by about 0.04 eV on average (3 to 6% of the mean size), and by 0.2 eV at most. The lab check above isn't of these energies.", "sort": "in place of Al", "distance_from_the_boundary's_plane_A": 0.0, "segregation_energy_eV": {"r²SCAN": -1.53, "PBEsol": -1.31, "RPBE": -1.28}}, "by_coverage": [{"guests_per_nm2": 0.9, "guests'_spacing_along_their_rows_and_between_those_A": [10.0, 11.1], "doubts": ["Some of these results are doubtful; see the notes after them."], "results": {"r²SCAN": {"specific_resistance_fOhm_m2": 1.8, "conductance_per_fOhm_m2": 0.2819, "perfect_crystal's_ballistic_conductance_per_fOhm_m2": 0.572, "percent_of_channels_reflected": 50.7, "program's_estimate_of_the_k_sum's_error_in_the_conductance_percent": 0.6}, "PBEsol": {"specific_resistance_fOhm_m2": 1.76, "conductance_per_fOhm_m2": 0.2859, "perfect_crystal's_ballistic_conductance_per_fOhm_m2": 0.575, "percent_of_channels_reflected": 50.3, "program's_estimate_of_the_k_sum's_error_in_the_conductance_percent": 0.7}, "LAK": {"specific_resistance_fOhm_m2": 1.85, "conductance_per_fOhm_m2": 0.2781, "perfect_crystal's_ballistic_conductance_per_fOhm_m2": 0.571, "percent_of_channels_reflected": 51.3, "program's_estimate_of_the_k_sum's_error_in_the_conductance_percent": 0.6}}, "clean_boundary's_specific_resistance_fOhm_m2": {"r²SCAN": 1.74, "PBEsol": 1.71, "LAK": 1.78}, "added_resistance_fOhm_m2": {"r²SCAN": 0.06, "PBEsol": 0.04, "LAK": 0.07}, "added_as_percent_of_the_clean": {"r²SCAN": 4, "PBEsol": 3, "LAK": 4}, "agreement": "The change is within our margin of 3% in some of the methods.", "in_r²SCAN": {"guest's_neighbours_within_1.25_times_its_shortest_bonds_A": {"Sc": [2.5, 2.5, 2.85, 2.87], "Al": [3.08, 3.08, 3.09, 3.09]}, "widening_over_the_clean_boundary_A": 0.07, "grains'_slide_from_the_start_A": 0.0, "largest_change_in_a_distance_under_3.5_A_from_the_start_A": 0.01, "guest's_Bader_charge_e": -0.93}, "notes_on_the_results": {"doubts": ["In r²SCAN and PBEsol and LAK this cell or the clean one lacks the second, refined self-consistent run, so their difference is less sure."]}}, {"guests_per_nm2": 1.81, "guests'_spacing_along_their_rows_and_between_those_A": [5.8, 9.6], "doubts": ["Some of these results are doubtful; see the notes after them."], "results": {"r²SCAN": {"specific_resistance_fOhm_m2": 1.59, "conductance_per_fOhm_m2": 0.2994, "perfect_crystal's_ballistic_conductance_per_fOhm_m2": 0.573, "percent_of_channels_reflected": 47.7, "program's_estimate_of_the_k_sum's_error_in_the_conductance_percent": 0.5}, "PBEsol": {"specific_resistance_fOhm_m2": 1.56, "conductance_per_fOhm_m2": 0.3029, "perfect_crystal's_ballistic_conductance_per_fOhm_m2": 0.575, "percent_of_channels_reflected": 47.4, "program's_estimate_of_the_k_sum's_error_in_the_conductance_percent": 0.5}, "LAK": {"specific_resistance_fOhm_m2": 1.62, "conductance_per_fOhm_m2": 0.2963, "perfect_crystal's_ballistic_conductance_per_fOhm_m2": 0.571, "percent_of_channels_reflected": 48.1, "program's_estimate_of_the_k_sum's_error_in_the_conductance_percent": 0.5}}, "clean_boundary's_specific_resistance_fOhm_m2": {"r²SCAN": 1.74, "PBEsol": 1.71, "LAK": 1.78}, "added_resistance_fOhm_m2": {"r²SCAN": -0.14, "PBEsol": -0.15, "LAK": -0.15}, "added_as_percent_of_the_clean": {"r²SCAN": -8, "PBEsol": -9, "LAK": -9}, "agreement": "All 3 methods with a value have it lower the resistance, by 8% to 9%.", "in_r²SCAN": {"guest's_neighbours_within_1.25_times_its_shortest_bonds_A": {"Sc": [2.51, 2.51, 2.96, 2.96], "Al": [3.08, 3.08, 3.08, 3.09]}, "widening_over_the_clean_boundary_A": 0.14, "grains'_slide_from_the_start_A": 0.0, "largest_change_in_a_distance_under_3.5_A_from_the_start_A": 0.09, "guest's_Bader_charge_e": -0.92}, "notes_on_the_results": {"doubts": ["In r²SCAN and PBEsol and LAK this cell or the clean one lacks the second, refined self-consistent run, so their difference is less sure."]}}], "the_boundary": {"about": "In r²SCAN, for the clean boundary in the periodic bicrystal. A bond joins unlike atoms within 3.61 Å. An atom is disturbed if its neighbours lie, as a root mean square, over a tenth of the shortest bond from their places in either grain.", "lattice_constants_A": [4.087, 4.087, 4.087], "energy_J_m2": 0.538, "excess_volume_A3_per_A2": 0.29, "repeat's_area_A2": 55.4, "the_boundary's_plane_is": "a mirror", "disturbed_atoms_per_nm2": 21.7, "net_bonds_missing_per_nm2": 7.2, "shortest_distances_A": {"bicrystal": {"Al–Al": 2.71, "Al–Sc": 2.82, "Sc–Sc": 2.94}, "bulk": {"Al–Al": 2.89, "Al–Sc": 2.89, "Sc–Sc": 4.09}}}, "structure_at_1.81_guests_per_nm2": {"guest's_place_among_the_atoms_between_counted_from_0": 31, "repeat_in_the_plane_A": [[5.7793, 0.0, 0.0], [2.8897, 9.584, 0.0]], "lower_crystal": {"fills_the_heights_below_A": 4.457, "vectors_A": [[5.7793, 0.0, 0.0], [2.8897, 9.584, 0.0], [2.8897, 2.6138, 1.2322]], "atoms_A": [["Sc", 4.336, 5.661, 5.073], ["Al", 2.891, 6.097, 7.537], ["Al", 5.781, 6.097, 7.537], ["Al", 4.336, 8.275, 6.305]]}, "atoms_between_A": [["Al", 2.891, 0.861, 5.072], ["Al", 5.781, 0.861, 5.072], ["Al", 7.226, 5.661, 5.084], ["Sc", 4.336, 5.655, 5.083], ["Al", 5.782, 3.477, 6.31], ["Al", 2.89, 3.477, 6.31], ["Al", 4.336, 8.265, 6.311], ["Sc", 7.226, 8.271, 6.316], ["Al", 4.336, 1.296, 7.533], ["Sc", 1.447, 1.29, 7.53], ["Al", 5.777, 6.098, 7.558], ["Al", 2.895, 6.098, 7.558], ["Sc", 4.336, 3.907, 8.776], ["Al", 1.447, 3.914, 8.792], ["Al", 2.894, 8.697, 8.793], ["Al", 5.779, 8.697, 8.793], ["Al", 5.798, 1.731, 9.985], ["Al", 2.875, 1.731, 9.985], ["Sc", 7.226, 6.536, 10.033], ["Al", 4.337, 6.528, 10.083], ["Al", 5.827, 4.363, 11.218], ["Al", 2.847, 4.363, 11.218], ["Sc", 4.337, 9.188, 11.269], ["Al", 7.227, 9.087, 11.35], ["Sc", 4.337, 2.161, 12.354], ["Al", 1.447, 2.203, 12.492], ["Al", 2.909, 7.027, 12.557], ["Al", 5.765, 7.027, 12.557], ["Al", 2.863, 0.073, 13.909], ["Al", 0.033, 0.073, 13.909], ["Sc", 1.448, 4.782, 13.909], ["Cl", 4.338, 4.125, 13.909], ["Al", 2.91, 7.027, 15.261], ["Al", 5.766, 7.027, 15.261], ["Al", 1.449, 2.203, 15.325], ["Sc", 4.339, 2.161, 15.464], ["Al", 7.228, 9.087, 16.468], ["Sc", 4.338, 9.187, 16.549], ["Al", 2.848, 4.362, 16.599], ["Al", 5.828, 4.362, 16.599], ["Al", 4.338, 6.527, 17.735], ["Sc", 7.228, 6.535, 17.785], ["Al", 2.877, 1.73, 17.833], ["Al", 5.8, 1.73, 17.833], ["Al", 2.896, 8.697, 19.025], ["Al", 5.781, 8.697, 19.025], ["Al", 1.449, 3.913, 19.026], ["Sc", 4.339, 3.907, 19.041], ["Al", 5.78, 6.097, 20.26], ["Al", 2.897, 6.097, 20.26], ["Sc", 1.449, 1.289, 20.288], ["Al", 4.339, 1.296, 20.285], ["Al", 5.785, 3.476, 21.508], ["Al", 2.893, 3.476, 21.508], ["Al", 4.339, 8.264, 21.506], ["Sc", 7.228, 8.27, 21.501], ["Al", 2.894, 0.86, 22.745], ["Al", 5.784, 0.86, 22.745], ["Al", 7.228, 5.66, 22.733], ["Sc", 4.339, 5.654, 22.735]], "upper_crystal": {"fills_the_heights_above_A": 23.361, "vectors_A": [[-5.7793, 0.0, 0.0], [-2.8897, -9.584, 0.0], [-2.8897, -2.6138, 1.2322]], "atoms_A": [["Sc", 4.339, 3.917, 19.048], ["Al", 5.784, 3.482, 21.512], ["Al", 2.894, 3.482, 21.512], ["Al", 4.339, 1.303, 20.28]]}}, "run_times": ["r²SCAN relaxation between two leads, in our DFT code (108 atoms): 16 s on one H200.", "r²SCAN relaxation of a bicrystal and its third vector, in our DFT code, 4 runs (88 to 176 atoms): 26 to 184 s each on 32 vCPUs (AMD EPYC, AMD EPYC 9755, Intel Xeon).", "r²SCAN relaxation between two leads, in our DFT code, 2 runs (108 to 216 atoms): 157 to 291 s each on 32 vCPUs (Intel Xeon).", "r²SCAN transmission in our DFT code (312 atoms): 346 s on one H100.", "PBEsol transmission in our DFT code (312 atoms): 325 s on one H100.", "LAK transmission in our DFT code (312 atoms): 582 s on one H100.", "r²SCAN transmission in our DFT code, 2 runs (156 atoms): 1,434 to 2,640 s each on 32 vCPUs (AMD EPYC 9755).", "PBEsol transmission in our DFT code, 2 runs (156 atoms): 1,025 to 1,278 s each on 32 vCPUs (AMD EPYC, Intel Xeon).", "LAK transmission in our DFT code, 2 runs (156 atoms): 2,196 to 4,321 s each on 32 vCPUs (AMD EPYC 9755)."]}